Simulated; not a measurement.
{"formula": "Ni2Pd9Ag", "space_group": "P4/mmm", "property": "magnetic moments under pressure", "method": {"name": "r²SCAN, from cells of slightly less and more volume with the shape and atoms relaxed, at 0 K", "program": "dft", "known_error": "In our tests of r²SCAN on three strongly magnetic metals, the net moment's fall with pressure was within 12% of the measured one in two of them, but three times too small in YFe₂, and in 29 crystals whose d ln m/d ln V was 1 or more, another meta-GGA found no magnetic order in half, and typically differed by a factor of two in the rest."}, "notes": ["The remaining notes are on the crystal's structure and ground state.", "r²SCAN can give a metal moments that are too large, or that the real one lacks, and can choose the wrong order."], "caution": "Some of these results are doubtful; see the notes after them.", "structure": {"cell": {"a": 3.883, "c": 11.605}, "sites": [["Ni", "2g", 0, 0, 0.3357], ["Pd", "1c", 0.5, 0.5, 0], ["Pd", "2e", 0, 0.5, 0.5], ["Pd", "2h", 0.5, 0.5, 0.338], ["Pd", "4i", 0, 0.5, 0.1762], ["Ag", "1a", 0, 0, 0]], "relaxed_in": "r²SCAN", "starting_structure": "a calculated one from the Alexandria database"}, "values": {"log_moment_slope_with_log_volume": 1.04, "hydrostatic_bulk_modulus_GPa": 170}, "ground_state": {"method": "r²SCAN", "program": "dft", "energy_above_hull_meV_per_atom": 31, "magnetic_order": "ferromagnetic", "kind_of_order_is_decided_in_this_method": false}, "notes_on_the_results": {"notes": ["With 2% less and more volume (steps of 0.02 in ln V), and the shape and atoms relaxed, in the same magnetic order, the pressure changes by +3.58 and −3.21 GPa, which is a bulk modulus of 170 GPa. Each 1% of volume changes a by 0.32% and c by 0.35%.", "The integral of the spin density's size, which is 0.44 μB per atom, changes by −2.17% when squeezed and by +1.99% when stretched, so d ln m/d ln V is 1.04. The net moment changes by −0.099 and +0.090 μB per formula unit.", "Its elastic constants didn't settle whether the structure is mechanically stable, and these results are for it with its symmetry kept.", "The remaining notes are on the crystal's structure and ground state.", "A distortion to a lower symmetry strains the crystal by up to 0.4% and shifts atoms by up to 0.02 Å, which is averaged out in the structure that is given."]}, "run_times": {"this_property": ["r²SCAN relaxation in a fixed cell, 8 runs (48 atoms, 162 k-points, spin-polarised): from 3.5 min (1 step) to 10 min (3 steps) on 16 vCPUs, summing to 49 min."]}}